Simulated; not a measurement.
{"formula": "BaAg2GeSe4", "space_group": "I222", "property": "point defect", "of": {"defect": "Al on Ge's site"}, "method": {"name": "HSE06 supercell at one k-point, with the atoms held where r²SCAN+rVV10 left them after a search in PBEsol, and corrected for its size", "program": "VASP 6.6.1, with our DFT code for the band gap and the permittivities, and pydefect 0.10.1 for the correction", "known_error": "Only two deep acceptors' levels were checked, which were 0.06 and 0.13 eV deeper than measured."}, "notes": ["Only the nearest neighbours are listed, so longer bonds may be left out.", "A shallow level's depth isn't the hybrid's own, since the model takes its mass and permittivity from the study in r²SCAN.", "The remaining notes are on the crystal's structure and ground state.", "r²SCAN+rVV10 puts Cu's and Ag's filled d levels too high, so such a compound's gap is typically 0.6 to 1.1 eV too narrow, and can close."], "caution": "Some of these results are doubtful; see the notes after them.", "values": {"host_band_gap_eV": 0.92, "stable_charges": [0, -1], "transition_levels": [{"charges": "0/-1", "above_valence_band_eV": 0.04, "below_conduction_band_eV": 0.89, "kind": "shallow acceptor"}]}, "structure": {"cell": {"a": 7.05, "b": 7.276, "c": 8.221}, "sites": [["Ag", "4i", 0, 0, 0.3148], ["Ba", "2b", 0.5, 0, 0], ["Ge", "2d", 0, 0.5, 0], ["Se", "8k", 0.1927, 0.3081, 0.8377]], "relaxed_in": "r²SCAN+rVV10", "starting_structure": "a measured one from the Crystallography Open Database"}, "ground_state": {"method": "r²SCAN+rVV10", "program": "our DFT code", "energy_above_hull_meV_per_atom": 0, "magnetic_order": "none"}, "notes_on_the_results": {"notes": ["Charges from +1 to −1 were calculated, in a supercell of 48 atoms whose images lie 11.0 Å apart. There, at one mean-value k-point, away from Γ, VASP relaxed six defect structures with PBEsol, and then, with r²SCAN+rVV10, the best at each charge that the defect held. A relaxation stops, often at its first step in the second functional, once it is predicted to gain under 4 meV more in the first or 8 meV in the second, and that gain is counted. One that runs out of steps may have up to 50 meV left. The size correction (after Kumagai and Oba) uses a static permittivity of 10.3 to 14.1 by axis, from our DFT code's perturbation theory with r²SCAN. That functional gives this crystal a direct gap of only 0.42 eV, so the permittivity is a rough one, from a coarse k-mesh that avoids the points of high symmetry.", "VASP then ran HSE06 on two of the defect's structures and on the perfect cell, with the atoms held. Those are the states that were stable in r²SCAN or might become so, and the hybrid hasn't tested any other charge. The valence-band top is the perfect cell's highest level, moved by r²SCAN's step from its k-point to the true top, and the gap of 0.9 eV is HSE06's by our DFT code.", "As the Fermi level rises through the gap, the defect's charge goes from 0 to −1. (0/−1) is shallow: no deeper state of its hole was found, and a hydrogen-like model with a calculated band mass of 0.37 free-electron masses binds it by roughly 0.036 eV. No positive state was found to be stable in the gap.", "Counting from the valence-band top, the study from r²SCAN+rVV10's energies, in the same gap, has (0/−1) shallow, about 0.036 eV from the valence-band top by a hydrogen-like model.", "At a charge of −1, it has 4 Se at 2.37 Å, where Ge had 4 Se at 2.36 Å.", "In HSE06 some of the charge is in a band at a charge of 0, so that state is left out.", "These further numbers aren't settled. A state at a charge of 0 isn't counted, since some of the charge is in a band. If it is counted, then by HSE06's own states, at 0 and −1, (0/−1) lies 0.16 eV inside the valence band. The energy of so spread a hole depends on the cell. At its one k-point, the perfect crystal's highest filled level lies 0.42 eV below the valence-band top, and the hole gains up to 0.10 eV by exchange with itself."]}, "run_times": {"this_property": ["Our DFT code, r²SCAN single point, 2 runs (8 atoms): 8 s (4×4×4 k-mesh) and 15 s (192 k-points) on 4 vCPUs (AMD EPYC).", "Our DFT code, r²SCAN single point with band energies, 3 runs (8 atoms): from 12 s (108 k-points, bands at 4 k-points) to 30 s (108 k-points, bands at 95 k-points) on 4 vCPUs (AMD EPYC), summing to 55 s.", "Our DFT code, HSE06 single point with band energies (8 atoms, 4×4×4 k-mesh, bands at 1 k-point): 70 s on 16 vCPUs (AMD EPYC).", "Our DFT code, HSE06 single point (8 atoms, 4×4×4 k-mesh): 31 s on 16 vCPUs (AMD EPYC).", "Our DFT code, r²SCAN DFPT permittivity and Born charges with their ground state (8 atoms, 45 k-points): 7.3 min on 4 vCPUs (AMD EPYC).", "Our DFT code, r²SCAN DFPT Γ-point phonons with their ground state (8 atoms, 45 k-points): 8.6 min on 16 vCPUs (AMD EPYC).", "pydefect, finite-size charge corrections, 6 runs: 2 s each on 4 vCPUs, summing to 12 s.", "Its runs, timed or not, include those on the perfect crystal, and the semilocal search for the defect's structures."]}}